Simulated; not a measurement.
{"property": "how strain changes a hop's barrier", "host": "rhombohedral LaAlO3", "formula": "LaAlO3", "defect": "an interstitial Sb", "symbol": "Sb_i", "method": "Plane-wave PAW DFT, in a supercell of 160 sites with one k-point away from Γ, Gaussian smearing of 0.01 eV and no symmetry, at 0 K and without vibrations, dispersion or spin–orbit coupling. The starts are the lowest form and the highest saddle of the lowest path for long-range travel that a search with elastic bands had found in r²SCAN, without strain and with an older build. r²SCAN relaxed the atoms to 0.005 eV/Å without strain, and to 0.01 at each strain of the series. The saddle, to twice those forces, came from a minimum-mode search that tested its curvature and order once but not its ends, and was mostly followed by relaxations across that mode and our own Newton steps along it. HSE06 and PBEsol each moved the atoms again, without strain. Each method has its own lattice and elastic constants, and its cutoff's middle is 570 eV in r²SCAN, 510 eV in HSE06 and 510 eV in PBEsol. Each relaxed cell was searched for lower electronic states. A strained one starts from the unstrained structure and magnetic order, so another form may come lower under strain. Dipoles come from the stress less the perfect supercell's, averaged over the defect's own symmetry. Charged formation energies have Kumagai and Oba's correction, with r²SCAN's static permittivity and its slope in the strain. Their dipoles take the band edge's own slope, in place of the program's estimated offset. A barrier is a plain difference of energies.", "known_error": "This kind missed its check against measurements. The main methods missed five measured migration volumes, all small, by 93% of their mean size on average. Only one was in a host with a gap, germanium, where r²SCAN has the right sign but over twice the size. No saddle's anisotropy was checked. A migration volume can depend on the supercell's size, mostly in oxides and Ge. In r²SCAN a larger supercell changed 13 of 77 migration volumes by over 10% and 0.5 Å³, with a median of 19% among those. Ten of them were among the 32 in oxides, and two among the five in Ge.", "definitions": "Strain and stress are positive in tension. The conventional cell's a lies along x and its b in the plane of x and y, and tensors are listed as xx, yy, zz, yz, xz and xy. The elastic dipole is minus the formation energy's slope in the strain, with the atoms' chemical potentials fixed. The relaxation volume is that energy's slope in the pressure, where 1 Å³ is 6.24 meV/GPa. It's the crystal's change of volume at a fixed number of sites. An atom's listed neighbours are only its nearest, and may leave out bonds that are over about a tenth longer. A charged defect's values depend on where its electrons go, and have the Fermi level tied to the valence band's top unless they name the conduction band. Where a strain splits either edge, dipoles and slopes take its mean. The barrier is the saddle's energy over the lowest form's, which needn't lie beside it, and leaves out the defect's formation. The migration dipole is the saddle's less the mean over the lowest form's orientations, and a positive migration volume means that pressure raises the barrier. Under biaxial strain the crystal is a film on the named plane with a free face, and under uniaxial stress a bar along the named direction with free sides, both by linear elasticity. Slopes are for the printed orientation under each equivalent plane or direction. The series takes at each sign the one that lowers the energy most, as if the defect could turn, and does so for the form and the saddle separately, so it gives the easiest copy of this hop, which needn't be enough for long-range travel. The barrier's slopes hold only while a strain splits the lowest form's orientations by less than kT.", "notes": ["This host's stress is far from linear in a strain of 1%, so its elastic constants, and the volumes and slopes that rest on them, are rough.", "Another saddle on the path lay within 0.15 eV of this one, and could become the highest under strain.", "This charge needn't be the stable one at a given Fermi level.", "The series has no value for the lowest form at a biaxial strain of -2% and a uniaxial strain of -1%, since the whole supercell distorted, so the strained host may not be stable around it.", "The test that the saddle is of first order didn't settle.", "At a biaxial strain of -2% in r²SCAN, the saddle may have changed its form, as an atom moved 0.19 Å and its energy is 164 meV higher than the stresses account for.", "At a biaxial strain of -1% in r²SCAN, the saddle may have changed its form, as an atom moved 0.24 Å and its energy is 25 meV lower than the stresses account for.", "At a uniaxial strain of +1% in r²SCAN, the saddle may have changed its form, as its energy is 18 meV higher than the stresses account for."], "host_crystal": {"space_group": "R-3c", "a_b_c_Å": {"r²SCAN": [5.369, 5.369, 13.111], "HSE06": [5.359, 5.359, 13.07], "PBEsol": [5.354, 5.354, 13.05]}, "volume_per_atom_Å3": {"r²SCAN": 10.91, "HSE06": 10.83, "PBEsol": 10.8}, "bulk_modulus_GPa": {"r²SCAN": 200, "HSE06": 200, "PBEsol": 195}, "elastic_constants_in_r²SCAN_GPa": {"C11": 335, "C12": 164, "C13": 95, "C14": 47, "C24": -47, "C33": 427, "C44": 114, "C56": 47, "C66": 86}, "band_gap_eV": {"r²SCAN": 4.39, "HSE06": 5.46, "PBEsol": 3.94}, "gap_under_pressure_meV_per_GPa": {"r²SCAN": -5.9, "HSE06": -9.1, "PBEsol": -7.3}}, "lowest_form": {"charge": 3, "net_spin_μB": 0, "structure_in_r²SCAN": {"point_group_within_0.1_Å": "1", "in_words": "One Sb lies between the sites, with 4 O at 1.99 to 2.02 Å, 1 La at 2.59 Å, 3 Al at 2.81 to 2.84 Å and 1 La at 2.88 Å. One La lies between the sites, with 4 O at 2.25 to 2.26 Å, 1 Sb at 2.59 Å, 4 O at 2.69 to 2.91 Å, 4 Al at 2.91 to 2.92 Å and 1 La at 2.96 Å. A site of La, which in the perfect crystal has 12 neighbours at a mean 2.68 Å, is empty, with 12 O at 2.42 to 3.00 Å from its middle. The host's other largest moves are La by 0.49 Å, O by 0.39 Å, La by 0.36 Å and O by 0.31 Å.", "nearest_atoms_Å": ["La -0.90 0.51 -0.72", "Sb 0.96 -0.51 0.76", "O 1.52 0.61 2.31", "O 2.83 -0.14 0.17", "O 1.40 -2.35 0.07", "O 0.07 -1.59 2.22", "O -0.20 1.74 -2.47", "O -2.97 -0.01 -0.02", "O -1.50 -0.86 -2.41", "O -1.63 2.56 -0.15", "O 1.15 2.10 -0.04", "O 1.26 -0.61 -2.10", "O -1.27 0.85 2.01", "O -1.40 -2.28 -0.04", "Al 2.73 1.64 1.09", "Al -0.07 0.00 3.36", "Al 2.72 -1.61 -1.18", "La 2.93 -1.80 2.42", "Al -0.06 3.25 -1.18", "Al -0.06 0.00 -3.46"]}, "Bader_charges_and_volumes_in_r²SCAN": "Sb +1.98 e and 12.0 Å³; La +1.80 e and 15.0 Å³; the perfect host's Al +2.60 e and 3.0 Å³; the perfect host's La +2.14 e and 16.6 Å³; the perfect host's O -1.58 e and 11.6 Å³", "elastic_dipole_eV": {"r²SCAN": [43.1, 37.4, 46.3, -6.6, 11.1, -5.7], "HSE06": [41.5, 37.4, 46.9, -6.8, 11.3, -5.0], "PBEsol": [39.3, 36.3, 46.2, -5.7, 9.7, -3.3]}, "relaxation_volume_Å3": {"r²SCAN": 33.7, "HSE06": 33.5, "PBEsol": 33.2}, "relaxation_volume_with_the_Fermi_level_at_the_conduction_band_Å3": {"r²SCAN": 30.9, "HSE06": 29.1, "PBEsol": 29.7}}, "saddle": {"charge": 3, "net_spin_μB": 0, "structure_in_r²SCAN": {"point_group_within_0.1_Å": "1", "in_words": "One Sb lies between the sites, with 3 O at 1.95 to 2.06 Å, 1 Al at 2.46 Å and 2 La at 2.69 to 2.76 Å. The host's other largest moves are La by 0.72 Å, O by 0.62 Å, Al by 0.61 Å and La by 0.59 Å.", "nearest_atoms_Å": ["Sb 0.00 0.00 0.00", "O 0.32 -1.89 -0.37", "O -1.37 1.34 -0.51", "O 0.26 0.07 -2.05", "Al -1.40 -0.72 -1.90", "La 2.26 1.36 -0.52", "La -1.30 -0.67 2.34"]}, "Bader_charges_and_volumes_in_r²SCAN": "Sb +1.84 e and 12.5 Å³", "elastic_dipole_eV": {"r²SCAN": [43.3, 51.3, 53.6, 0.2, 0.1, 2.5], "HSE06": [42.2, 52.7, 54.0, -1.4, 0.7, 2.0], "PBEsol": [38.2, 50.2, 52.6, -1.6, 0.8, -0.7]}, "relaxation_volume_Å3": {"r²SCAN": 39.4, "HSE06": 39.7, "PBEsol": 38.4}, "relaxation_volume_with_the_Fermi_level_at_the_conduction_band_Å3": {"r²SCAN": 36.6, "HSE06": 35.3, "PBEsol": 34.9}}, "hop": {"largest_moves_between_its_ends": "Sb by (-0.9, -0.4, -0.5) Å", "barrier_eV": {"r²SCAN": 1.79, "HSE06": 1.9, "PBEsol": 1.69}, "migration_dipole_eV": {"r²SCAN": [3.1, 11.1, 7.3, 0.2, 0.1, 2.5], "HSE06": [2.8, 13.3, 7.1, -1.4, 0.7, 2.0], "PBEsol": [0.4, 12.4, 6.4, -1.6, 0.8, -0.7]}, "migration_volume_Å3": {"r²SCAN": 5.7, "HSE06": 6.2, "PBEsol": 5.3}, "slopes_of_the_barrier": {"meV_per_%_of_biaxial_strain": {"(0 0 1)": {"r²SCAN": -110, "HSE06": -130, "PBEsol": -98}}, "meV_per_%_of_strain_under_uniaxial_stress": {"[1 0 0]": {"r²SCAN": 38, "HSE06": 44, "PBEsol": 77}, "[1 1 0]": {"r²SCAN": -88, "HSE06": -89, "PBEsol": -41}, "[0 1 0]": {"r²SCAN": -24, "HSE06": -41, "PBEsol": -73}}}, "classical_rates_with_an_assumed_prefactor_of_1e13_per_s": {"at_400_°C": {"log10_of_hops_per_s": {"r²SCAN": -0.4, "HSE06": -1.2, "PBEsol": 0.4}, "factor_at_1_GPa_of_pressure": {"r²SCAN": 0.54, "HSE06": 0.51, "PBEsol": 0.57}, "range_of_the_methods_in_decades": 1.5}}}, "agreement_of_the_methods": "Each of the defect's volumes and slopes has 3 methods. Of the 9 that aren't close to zero, they agree on every sign, and their range is a median 15% of the largest size.", "series_in_r²SCAN": {"hydrostatic_pressure": {"volume_change_%": [-1.5, 0.0, 1.5], "pressure_GPa": [3.11, 0.0, -2.89], "lowest_form": {"mean_distance_from_Sb_to_its_4_nearest_O_Å": [2.002, 2.007, 2.012]}, "saddle": {"mean_distance_from_Sb_to_its_3_nearest_O_Å": [2.002, 1.999, 1.996]}, "barrier_eV": [1.893, 1.789, 1.678]}, "biaxial_strain_on_(0 0 1)": {"strain_%": [-2.0, -1.0, 0.0, 1.0, 2.0], "stress_GPa": [-9.87, -4.75, 0.0, 4.41, 8.51], "volume_change_per_unit_strain": 1.56, "lowest_form": {"mean_distance_from_Sb_to_its_4_nearest_O_Å": [null, 2.002, 2.007, 2.013, 2.02]}, "saddle": {"mean_distance_from_Sb_to_its_3_nearest_O_Å": [1.992, 1.993, 1.999, 2.002, 2.002]}, "barrier_eV": [null, 1.865, 1.789, 1.661, 1.51]}, "uniaxial_stress_along_[1 0 0]_unless_another_is_named": {"strain_%": [-1.0, 0.0, 1.0], "stress_GPa": [-2.92, 0.0, 3.09], "volume_change_per_unit_strain": 0.35, "lowest_form": {"direction": [null, null, "[0 1 0]"], "mean_distance_from_Sb_to_its_4_nearest_O_Å": [null, 2.007, 2.006]}, "saddle": {"direction": ["[1 0 0]", null, "[1 1 0]"], "mean_distance_from_Sb_to_its_3_nearest_O_Å": [1.993, 1.999, 1.999]}, "barrier_eV": [null, 1.789, 1.819]}}, "run_times": ["r²SCAN relaxation and search for lower states of the perfect supercell, in the DFT code (160 atoms): 339 s on 8 vCPUs (AMD EPYC).", "r²SCAN relaxation and search for lower states, in the DFT code (161 atoms): 267 s on 8 vCPUs (AMD EPYC 9755).", "r²SCAN relaxations and searches for lower states under strain of the perfect supercell, in the DFT code, 5 runs (160 atoms): 477 to 950 s each on 8 vCPUs (AMD EPYC).", "r²SCAN relaxations and searches for lower states under strain, in the DFT code (161 atoms): 2,238 s on 8 vCPUs (AMD EPYC 9755).", "r²SCAN saddle search and search for lower states, in the DFT code (161 atoms): 2,027 s on 8 vCPUs (AMD EPYC 9755).", "r²SCAN saddle searches and searches for lower states under strain, in the DFT code (161 atoms): 4,962 s on 8 vCPUs (AMD EPYC 9755).", "HSE06 relaxation and search for lower states of the perfect supercell, in the DFT code (160 atoms): 37 s on one H200.", "HSE06 relaxation and search for lower states, in the DFT code (161 atoms): 33 s on one H100.", "HSE06 saddle search and search for lower states, in the DFT code (161 atoms): 38 s on one H100.", "PBEsol relaxation and search for lower states of the perfect supercell, in the DFT code (160 atoms): 165 s on 8 vCPUs (AMD EPYC).", "PBEsol relaxation and search for lower states, in the DFT code (161 atoms): 203 s on 8 vCPUs (AMD EPYC 9755).", "PBEsol saddle search and search for lower states, in the DFT code (161 atoms): 513 s on 8 vCPUs (AMD EPYC 9755)."]}